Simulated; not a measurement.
{"formula": "AgCu2MnS4", "space_group": "I-42m", "property": "lattice thermal conductivity", "of": {"temperature_K": 600}, "method": {"name": "the phonons' Boltzmann equation with three-phonon, four-phonon and isotope scattering but none by electrons or spins, and wave-like tunnelling between branches, on forces from r²SCAN", "program": "The DFT code, phono3py 4.13 and FourPhonon 1.3, with our own scripts for the force constants", "known_error": "In our tests near 300 K, some in PBEsol, crystals that were too anharmonic for this method or had imaginary modes came out at 0.3 to 4 times the measured value."}, "notes": ["Ag and Cu are ordered here on sites with like surroundings, over which a real sample may mix them at random. The conductivity is the ordered model's. Scattering by disorder is left out, so the disordered alloy's may be several times lower, above all where it mixes unlike masses.", "The supercells' electrons are smeared by 0.2 eV, which weakens any anomaly that comes from the Fermi surface.", "Wavevectors q are in the reciprocal axes of the conventional cell.", "The remaining notes are on the crystal's structure and ground state.", "Without a U, r²SCAN can turn an insulating sulfide or selenide with moments into a metal, as r²SCAN did GaV₄S₈ in our tests, though most such metals had no gap in HSE06 either.", "r²SCAN can give a metal moments that are too large, or that the real one lacks, and can choose the wrong order."], "caution": "Some of these results are doubtful; see the notes after them.", "values": {"conductivity_W_per_m_K": null}, "structure": {"cell": {"a": 5.406, "c": 10.382}, "sites": [["Ag", "2a", 0, 0, 0], ["Cu", "4d", 0, 0.5, 0.25], ["Mn", "2b", 0, 0, 0.5], ["S", "8i", 0.2276, 0.2276, 0.3658]], "relaxed_in": "r²SCAN", "starting_structure": "a calculated one from the Alexandria database"}, "ground_state": {"method": "r²SCAN", "program": "dft", "energy_above_hull_meV_per_atom": 66, "magnetic_order": "ferrimagnetic"}, "notes_on_the_results": {"notes": ["The conductivity isn't settled, since in displacements as large as thermal motion's at 600 K the cubic forces are 40.1% of the harmonic ones, and we trust force constants of the lattice at rest only up to 30%. The fitted force constants give no imaginary phonon.", "Its phonons' widths are on average 9.6% of their frequencies, where we trust this perturbation theory only up to 8%. Without four-phonon scattering, whose calculated rates are unsure once they are so high, the mean width would be 5.2%. The solution itself came to 0.71 W/(m K), as a mean over directions. That and the figures below may be far off, and count as no values. In our tests, crystals that were too anharmonic mostly came out at 0.4 to 0.9 times their measured conductivities, but CuI at 4 times. The force constants were fitted to the forces in 134 randomly displaced supercells, without the long-range forces of Born charges, which need a gap.", "By direction, the solution came to 0.78 W/(m K) in the plane of a and b, and 0.57 along c.", "The forces are those of the ferrimagnetic state that was calculated, at 0 K. Heat that the spins carry is left out, and so is their scattering of phonons. That scattering would lower the lattice's part, above all where the spins are disordered. In r²SCAN the crystal has no gap, or one of under 0.1 eV. Heat that electrons carry, which is most of a good metal's, is left out, and so is their scattering of phonons. In our test, InAs, InSb and black phosphorus, whose calculated gaps are under 0.1 eV, came within 13% of their measured conductivities. Cu, TiC and θ-TaN came within 15% of the lattice's part in published calculations that have that scattering, but W was 4 times as high. Al was about 2 to 3.5 times as high as published even without it. TiN, HfN, TaC and NbC, which were checked for their high values, were 4 to 9 times as high as published lattice parts.", "The heat capacity is 2.14 MJ/(m³ K). In displacements as large as classical thermal motion's, the cubic forces are 40% of the harmonic ones. The strongest bonds set that figure, which says little of a loosely held atom. Over all the modes, most of which carry little heat, the phonons' widths are on average 9.6% of their frequencies, and would be 5.2% without four-phonon scattering. Four-phonon collisions make 38% of the scattering of those that carry the heat.", "Half of the heat is carried by phonons below 31 cm⁻¹, and nine tenths below 117, in a spectrum that reaches 372 and whose widest gap runs from 293 to 353. Half is carried by free paths of over 8.7 nm, in modes that hold 0.61% of the heat capacity. Half is carried by phonons that are faster than 1.7 km/s, and half by those that live longer than 4.1 ps. These medians follow whichever modes still carry the heat, so more scattering can raise them.", "By frequency, in steps of 20 cm⁻¹ from zero, the shares of the heat are 25, 38, 7, 9, 5, 6 and 4%, with 5% above 140. By branch, counted from the lowest at each wavevector, the first 6 carry 28, 22, 17, 4, 2 and 4%, and the other 18 together 22%.", "These are the 8 modes with the largest shares of the heat on this mesh of 1,210 wavevectors, each with its number of equivalent wavevectors, its frequency, speed and lifetime, and their joint share: branch 3 at q = (1/11, 0, 0), ×4, 25 cm⁻¹, 4.3 km/s, 11 ps, 6.1%; branch 2 at q = (1/11, 0, 0), ×4, 13 cm⁻¹, 2.2 km/s, 38 ps, 5.6%; branch 1 at q = (1/11, 0, 0), ×4, 11 cm⁻¹, 1.9 km/s, 32 ps, 3.6%; branch 1 at q = (1/11, 0, 1/5), ×8, 12 cm⁻¹, 1.4 km/s, 32 ps, 3.4%; branch 3 at q = (0, 0, 1/5), ×2, 27 cm⁻¹, 4.0 km/s, 12 ps, 3.4%; branch 3 at q = (1/11, 0, 1/5), ×8, 36 cm⁻¹, 3.7 km/s, 4.1 ps, 3.1%; branch 2 at q = (1/11, 0, 1/5), ×8, 18 cm⁻¹, 2.0 km/s, 12 ps, 2.7%; branch 1 at q = (1/11, 1/11, 1/5), ×8, 17 cm⁻¹, 1.6 km/s, 18 ps, 2.1%. The modes nearest Γ also stand for the longer waves that the mesh misses, so their shares, and those of the lowest frequencies, depend on the mesh. The four-phonon rates are sampled at random, so the lifetime and share of a mode that is scattered mostly that way can be far off.", "It would be 52% higher without four-phonon scattering, the same with one isotope of each element, and the same by relaxation times. Tunnelling between modes gives 26% of it, or 0.18 W/(m K), which is left out of the shares of the heat above. Our own correction for the longest sound waves, which phono3py's mesh samples poorly, gives 11% of the conductivity. In grains of 100 nm, whose walls scatter every phonon, it is 0.62 W/(m K), or 87% as much. That includes 0.19 W/(m K) of tunnelling, which was calculated again with the walls' scattering added to the modes' widths. Of the heat in those grains, tunnelling aside, half is carried below 36 cm⁻¹ and nine tenths below 120, and the lowest three branches carry 61%. With tunnelling, the conductivity within such a grain is 0.68 W/(m K) along a, 0.68 along b and 0.51 along c. Tunnelling isn't calculated again for the mean values without four-phonon scattering and with one isotope of each element, but is held at 0.18 W/(m K).", "By the fitted force constants, the lowest optical mode at Γ is 53 cm⁻¹, moving the atoms mostly perpendicular to c, with 53% of its kinetic energy on Ag, 29% on Cu and 18% on S; and the lowest mode of the waves that double the cell, at the zone-boundary point q = (0, 0, 1), is 39 cm⁻¹, moving the atoms mostly perpendicular to c, with 60% of its kinetic energy on Ag, 20% on S and 18% on Cu. Under 40 cm⁻¹ the fit can be off by tens of cm⁻¹, and can hide a weak instability. A mode can be low because its atoms are heavy, so these shares needn't show which atom is held most loosely.", "At 600 K its phonons are strongly damped. Heat then also shifts their frequencies, which is left out, and can change the value by a third or more.", "A separate calculation of its harmonic spectrum, by frozen waves, found no imaginary mode at its own wavevectors."]}, "run_times": {"this_property": ["Drawing of randomly displaced supercells: 1 s on 4 vCPUs (AMD EPYC).", "r²SCAN single point, 144 runs (spin-polarised): from 19 s (24 atoms, 32 k-points) to 1.8 min (40 atoms, 72 k-points) on 16 vCPUs (AMD EPYC), summing to 96 min.", "phono3py and FourPhonon, phonon Boltzmann transport with three-phonon scattering and randomly sampled four-phonon processes, after a fit of force constants to given forces (8 atoms, 1,210 three-phonon q-points): 2.5 min on 16 vCPUs (AMD EPYC).", "Together these used 26 vCPU-hours."]}}